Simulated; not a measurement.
{"material": "ZrO2, as a (011) film at +3% biaxial strain", "series": ["ZrO2, in a cell of 32 formula units, as a film at +3% strain: the film's plane changes", "Fluorite oxides, in a cell of 32 formula units, as a (011) film at +3% strain: the host changes", "ZrO2, in a cell of 32 formula units, as a (011) film: the strain changes"], "method": "Plane-wave PAW DFT in our DFT code, with static nuclei, in a neutral periodic cell of 32 formula units, Zr32O64. Structures were searched with the learned potential PET-MAD, which also proposed the steps, and relaxed on r²SCAN+rVV10's forces at the k-point (¼, ¼, ¼). Values in r²SCAN, PBEsol and LDA are each relaxed again in that functional, on its own lattice, and HSE06's are single points on the r²SCAN+rVV10 structures. Energies, gaps and charges are taken on four k-points that include Γ, after a search for lower electronic states, which also tries spin in the main method, and in the others if the gap is narrow. A gap is between the last filled and the first empty level there, a defect's included. The smooth cutoff is centred at 570 eV, or 510 eV in HSE06. The film is a bulk cell with no surfaces, whose plane is held at this strain from the same composition's stress-free polar phase (positive is tensile). It can stretch and shear out of that plane. The polar phase's long axis is a, its polar and spacer layers alternate along b, and its polar axis is c. Space groups are those of the pure oxides. The starting state was tested for a plateau by relaxing its atoms further, towards 0.001 eV/Å, and then its cell if they moved, and any fall of over 0.5 meV per formula unit was kept. The reversed states and any minimum on a route weren't tested so. Coordinations are Hoppe's effective ones, with their weighted bond lengths. Uniform reversal is a climbing elastic band on which the rows of anions along c are held in step, as is the ions' net shift along a and b. The atoms are otherwise free. A barrier is its top over the starting state. That top wasn't tested for a second unstable direction, so a lower way may lie beside it. The polarisation is half the charge that a reversal moves along c, by Berry phases. Those phases, and the images' and the reversed state's energies, are at (¼, ¼, ¼). The steepest slope is the field along c at which the band's own path would run downhill throughout. Nothing is relaxed in a field, so it only estimates the intrinsic coercive field. Real films switch by nuclei and moving walls, at lower fields. The free path holds no atoms, and its barrier depends on the cell's size. It was searched with PET-MAD, on which its way between the saddles rests. The other methods have only the saddle that is highest in the main one.", "known_errors": ["The checks against measurements give mean differences, for r²SCAN+rVV10 unless another method is named. Our marks were set beforehand. A value's is in brackets, and changes between compositions or stresses have to be within 50% of their size, with 80% going the right way.", "The polarisation by the tetragonal route, against spontaneous ones inferred from Y-doped HfO2 films: 12% off on 3 values (mark 20%). This met our marks.", "That polarisation, against √3 times the remanent one of (111) HfO2 films with Ce, Y or Zr: 2.1 times as large on 5 values (mark 20%); the changes are 46% off; 2 of 2 go the right way. This missed our marks. A remanent value counts only the part of a film that is polar and switches.", "The steepest slope of a uniform reversal's energy against its polarisation, on the route where it's least, against the coercive fields along c of (111) HfO2 films with Ce, Y or Zr: 7.7 times as large on 5 values (mark 50%). This missed our marks. Films switch by nuclei and moving walls.", "Barriers have no measured values. Other dopants weren't checked, nor the effects of vacancies or strain.", "VASP's r²SCAN+rVV10 differs by 4% on 22 barriers (of 74 meV per formula unit on average).", "In undoped crystals, on 24 barriers (of 106 meV per formula unit on average), the differences from the RPA are 5% for r²SCAN+rVV10, 7% for r²SCAN, 5% for PBEsol, 9% for LDA and 12% for HSE06.", "The free path is searched twice, the second time harder, and the lower sound one is kept. ", "Our DFT code warns that the Berry phases' mesh is coarse, but 2×2×4 k-points changed 15 polarisations by 0.3% at most.", "Another quasi-random arrangement of the dopants changed 48 uniform barriers by 11% on average, and 37 meV per formula unit at most."], "doubts": ["Some of these results are doubtful; see the notes after them."], "starting_state": {"r²SCAN+rVV10": {"a_b_c_A": [5.429, 5.074, 5.114], "angles_deg": [93.0, 90.0, 90.0], "volume_per_cation_site_A3": 35.18, "by_element": {"Zr": {"coordination": 6.4, "bond_A": 2.154, "bader_charge_e": 2.69}, "O": {"coordination": 3.3, "bond_A": 2.154, "bader_charge_e": -1.34}}, "mean_anion_shifts_from_fluorite_A": {"tetragonal_along_a": 0.391, "polar_along_c": 0.248, "antipolar_along_c": 0.259}, "mean_stress_in_the_plane_GPa": 9.0}, "gap_eV": {"r²SCAN+rVV10": 4.37, "HSE06": 5.49}}, "uniform_reversal": {"by the tetragonal structure": {"motion": "The threefold oxygens go back through their fluorite sites, and the same layers end polar.", "barrier_meV_per_formula_unit": {"r²SCAN+rVV10": 36.8, "r²SCAN": 32.6, "PBEsol": 38.7, "LDA": 45.7, "HSE06": 33.2}, "polarisation_uC_per_cm2": {"r²SCAN+rVV10": 43.4, "r²SCAN": 40.0, "PBEsol": 44.7, "LDA": 49.0}, "steepest_slope_as_a_field_there_and_back_MV_per_cm": {"r²SCAN+rVV10": [8.8, 8.8], "r²SCAN": [7.1, 7.5], "PBEsol": [9.1, 9.1], "LDA": [10.7, 10.7]}, "reversed_state's_energy_meV_per_formula_unit": {"r²SCAN+rVV10": 0.0, "r²SCAN": 0.0, "PBEsol": 0.0, "LDA": 0.0}, "r²SCAN+rVV10": {"tetragonal_minimum": "a distorted one, in which only 0% of the Hf and Zr that could have eight bonds keep them", "polarisation_normal_to_the_film_uC_per_cm2": 29.8, "anions'_mean_travel_against_the_cations_A": 0.496, "effective_charge_of_an_anion_over_that_travel_e": -1.92, "images": {"charge_switched_uC_per_cm2": [0.0, 7.1, 14.6, 22.7, 31.5, 38.7, 43.4, 48.3, 55.5, 64.1, 72.3, 79.7, 86.8], "energy_meV_per_formula_unit": [0.0, 6.4, 20.3, 32.7, 36.8, 33.0, 29.7, 32.9, 36.8, 32.7, 20.2, 6.3, 0.0], "largest_force_left_eV_per_A": 0.03}}, "top": {"r²SCAN+rVV10": {"a_b_c_A": [5.429, 5.093, 5.105], "angles_deg": [92.8, 90.0, 90.0], "volume_per_cation_site_A3": 35.24, "by_element": {"Zr": {"coordination": 5.7, "bond_A": 2.123, "bader_charge_e": 2.69}, "O": {"coordination": 2.9, "bond_A": 2.123, "bader_charge_e": -1.34}}, "mean_anion_shifts_from_fluorite_A": {"tetragonal_along_a": 0.37, "polar_along_c": -0.067, "antipolar_along_c": -0.109}, "mean_stress_in_the_plane_GPa": 6.7}, "gap_eV": {"r²SCAN+rVV10": 4.61, "HSE06": 5.71}}}, "with the layers changing roles": {"motion": "The spacer layers turn polar as the polar ones turn into spacers. Halfway is the Pbcn structure, or the tetragonal one where the antipolar shift vanishes.", "barrier_meV_per_formula_unit": {"r²SCAN+rVV10": 38.9, "PBEsol": 41.3, "LDA": 44.6, "HSE06": 36.7}, "polarisation_uC_per_cm2": {"r²SCAN+rVV10": 43.4, "r²SCAN": 40.0, "PBEsol": 44.7, "LDA": 49.0}, "steepest_slope_as_a_field_there_and_back_MV_per_cm": {"r²SCAN+rVV10": [7.7, 7.7], "PBEsol": [7.9, 8.0], "LDA": [9.7, 9.8]}, "reversed_state's_energy_meV_per_formula_unit": {"r²SCAN+rVV10": 0.0, "r²SCAN": 0.0, "PBEsol": 0.0, "LDA": 0.0}, "no_field": "In r²SCAN the band takes another way, or is too irregular for one.", "antipolar_shift_near_halfway_A": {"r²SCAN+rVV10": 0.09, "r²SCAN": 0.23, "PBEsol": 0.07, "LDA": 0.03}, "r²SCAN+rVV10": {"polarisation_normal_to_the_film_uC_per_cm2": 29.8, "anions'_mean_travel_against_the_cations_A": 0.496, "effective_charge_of_an_anion_over_that_travel_e": -1.92, "images": {"charge_switched_uC_per_cm2": [0.0, 7.5, 14.3, 20.6, 27.2, 35.0, 43.3, 52.6, 60.3, 66.7, 72.9, 79.8, 86.8], "energy_meV_per_formula_unit": [0.0, 5.1, 15.4, 25.8, 33.7, 37.9, 38.7, 37.7, 33.0, 25.0, 14.7, 4.6, 0.0], "largest_force_left_eV_per_A": 0.03}}, "top": {"r²SCAN+rVV10": {"a_b_c_A": [5.429, 5.097, 5.104], "angles_deg": [92.8, 90.1, 90.1], "volume_per_cation_site_A3": 35.26, "by_element": {"Zr": {"coordination": 5.6, "bond_A": 2.123, "bader_charge_e": 2.69}, "O": {"coordination": 2.8, "bond_A": 2.121, "bader_charge_e": -1.34}}, "mean_anion_shifts_from_fluorite_A": {"tetragonal_along_a": 0.361, "polar_along_c": 0.0, "antipolar_along_c": 0.09}, "mean_stress_in_the_plane_GPa": 7.3}, "gap_eV": {"r²SCAN+rVV10": 4.69, "HSE06": 5.78}}}, "across the cation planes": {"motion": "The threefold oxygens go on through a plane of cations, by the Pbcm structure. That moves charge the opposite way to the other two routes.", "barrier_meV_per_formula_unit": {"r²SCAN+rVV10": 131.5, "r²SCAN": 147.8, "PBEsol": 132.9, "LDA": 128.3, "HSE06": 169.1}, "polarisation_uC_per_cm2": {"r²SCAN+rVV10": 73.1, "r²SCAN": 75.8, "PBEsol": 72.3, "LDA": 70.0}, "steepest_slope_as_a_field_there_and_back_MV_per_cm": {"r²SCAN+rVV10": [12.5, 12.5], "r²SCAN": [13.3, 13.3], "PBEsol": [13.0, 13.1], "LDA": [13.5, 13.5]}, "reversed_state's_energy_meV_per_formula_unit": {"r²SCAN+rVV10": 0.0, "r²SCAN": 0.0, "PBEsol": 0.0, "LDA": 0.0}, "r²SCAN+rVV10": {"polarisation_normal_to_the_film_uC_per_cm2": 50.1, "anions'_mean_travel_against_the_cations_A": 0.783, "effective_charge_of_an_anion_over_that_travel_e": -2.05, "images": {"charge_switched_uC_per_cm2": [0.0, 10.3, 22.9, 37.9, 54.9, 73.1, 91.2, 108.2, 123.3, 135.8, 146.1], "energy_meV_per_formula_unit": [0.0, 8.9, 36.5, 77.7, 115.7, 131.3, 115.8, 77.8, 36.6, 9.0, 0.0], "largest_force_left_eV_per_A": 0.04}}, "top": {"r²SCAN+rVV10": {"a_b_c_A": [5.429, 5.004, 5.03], "angles_deg": [94.8, 90.0, 90.0], "volume_per_cation_site_A3": 34.03, "by_element": {"Zr": {"coordination": 6.1, "bond_A": 2.145, "bader_charge_e": 2.67}, "O": {"coordination": 3.1, "bond_A": 2.131, "bader_charge_e": -1.34}}, "mean_anion_shifts_from_fluorite_A": {"tetragonal_along_a": 0.363, "polar_along_c": 0.629, "antipolar_along_c": 0.629}, "mean_stress_in_the_plane_GPa": 8.9}, "gap_eV": {"r²SCAN+rVV10": 4.41, "HSE06": 5.45}}}}, "easiest_uniform_route": {"r²SCAN+rVV10": "by the tetragonal structure", "PBEsol": "by the tetragonal structure", "LDA": "with the layers changing roles or by the tetragonal structure (within 2 meV)", "HSE06": "by the tetragonal structure"}, "lowest_free_path_found": {"search": "PET-MAD relaxed 14 paths, towards 3 reversed states. The one that was kept, by its r²SCAN+rVV10 top, began as the route across the cation planes, taken by single rows of oxygen. It has 6 high summits in PET-MAD, of which r²SCAN+rVV10 refined 2.", "barrier_meV_per_formula_unit": {"r²SCAN+rVV10": 19.9, "r²SCAN": 23.0, "PBEsol": 18.1, "LDA": 17.0, "HSE06": 26.2}, "PET-MAD": {"deepest_well_on_the_way_under_both_polar_states_meV_per_formula_unit": 25}, "r²SCAN+rVV10": {"barrier_eV_per_cell": 0.64, "barrier_over_the_lowest_uniform_one": 0.54, "rows_of_oxygen_at_the_top": {"under a fifth of the way": 0, "on their way": 1, "over four fifths of the way": 7}}, "top": {"r²SCAN+rVV10": {"a_b_c_A": [5.429, 5.048, 5.105], "angles_deg": [93.4, 90.0, 90.0], "volume_per_cation_site_A3": 34.91, "by_element": {"Zr": {"coordination": 6.5, "bond_A": 2.154, "bader_charge_e": 2.69}, "O": {"coordination": 3.3, "bond_A": 2.153, "bader_charge_e": -1.34}}, "mean_anion_shifts_from_fluorite_A": {"tetragonal_along_a": 0.258, "polar_along_c": 0.948, "antipolar_along_c": 0.94}, "mean_stress_in_the_plane_GPa": 8.5}, "gap_eV": {"r²SCAN+rVV10": 4.29, "HSE06": 5.38}}}, "changes": {"from": "ZrO2, as a (011) film at 0% biaxial strain", "the barrier to uniform reversal by the tetragonal structure, in meV per formula unit": {"r²SCAN+rVV10": -6.6, "r²SCAN": -9.1, "PBEsol": -4.5, "LDA": 3.9, "HSE06": -8.9, "methods_agree_on_the_sign": "no"}, "the barrier to uniform reversal with the layers changing roles, in meV per formula unit": {"r²SCAN+rVV10": -4.5, "PBEsol": -1.9, "LDA": 2.8, "HSE06": -5.5, "methods_agree_on_the_sign": "no among these, but there is no value in r²SCAN"}, "the barrier to uniform reversal across the cation planes, in meV per formula unit": {"r²SCAN+rVV10": -0.8, "r²SCAN": 3.1, "PBEsol": -4.9, "LDA": -7.5, "HSE06": 3.8, "methods_agree_on_the_sign": "no"}, "the barrier on the lowest free path found, in meV per formula unit": {"r²SCAN+rVV10": -23.3, "r²SCAN": -18.6, "PBEsol": -25.0, "LDA": -24.7, "HSE06": -15.8, "methods_agree_on_the_sign": "yes", "note": "The two paths lead to different reversed states, by different routes, which the methods can rank differently."}, "the polarisation that reverses by the tetragonal structure, in μC/cm²": {"r²SCAN+rVV10": -10.3, "r²SCAN": -11.7, "PBEsol": -9.8, "LDA": -7.4, "methods_agree_on_the_sign": "yes"}, "the polarisation that reverses across the cation planes, in μC/cm²": {"r²SCAN+rVV10": 6.6, "r²SCAN": 8.0, "PBEsol": 6.1, "LDA": 3.9, "methods_agree_on_the_sign": "yes"}}, "r²SCAN+rVV10_structure_at_the_top_by_the_tetragonal_structure": {"cell_A": [[10.858, 0.0, 0.0], [-0.004, 10.182, -0.263], [-0.004, -0.243, 10.207]], "fractional_positions": {"Zr": "0.9950 0.0014 0.0233; 0.9950 0.0014 0.5233; 0.0112 0.2503 0.2707; 0.0112 0.2503 0.7706; 0.9950 0.5014 0.0233; 0.9950 0.5014 0.5233; 0.0112 0.7503 0.2707; 0.0112 0.7503 0.7707; 0.2548 0.9988 0.2680; 0.2548 0.9988 0.7680; 0.2402 0.2436 0.0202; 0.2402 0.2436 0.5202; 0.2548 0.4988 0.2680; 0.2548 0.4988 0.7680; 0.2402 0.7436 0.0202; 0.2402 0.7436 0.5202; 0.4952 0.9990 0.0182; 0.4952 0.9990 0.5182; 0.5098 0.2438 0.2703; 0.5098 0.2438 0.7703; 0.4952 0.4990 0.0182; 0.4952 0.4990 0.5182; 0.5098 0.7438 0.2703; 0.5098 0.7438 0.7703; 0.7548 0.0013 0.2731; 0.7548 0.0013 0.7731; 0.7389 0.2502 0.0206; 0.7389 0.2502 0.5206; 0.7548 0.5013 0.2731; 0.7548 0.5013 0.7731; 0.7389 0.7502 0.0206; 0.7389 0.7502 0.5206", "O": "0.1542 0.1218 0.1485; 0.0946 0.1212 0.4003; 0.1542 0.1218 0.6485; 0.0946 0.1212 0.9003; 0.0889 0.3653 0.1303; 0.1644 0.3652 0.3774; 0.0889 0.3653 0.6303; 0.1644 0.3652 0.8774; 0.1542 0.6218 0.1485; 0.0946 0.6212 0.4003; 0.1542 0.6218 0.6485; 0.0946 0.6212 0.9003; 0.0889 0.8653 0.1303; 0.1644 0.8652 0.3774; 0.0889 0.8653 0.6303; 0.1644 0.8652 0.8774; 0.4041 0.1383 0.1349; 0.3458 0.1383 0.3849; 0.4041 0.1383 0.6349; 0.3458 0.1383 0.8849; 0.3342 0.3949 0.1128; 0.4160 0.3950 0.3627; 0.3342 0.3949 0.6128; 0.4160 0.3950 0.8627; 0.4041 0.6383 0.1349; 0.3458 0.6383 0.3849; 0.4041 0.6383 0.6349; 0.3458 0.6383 0.8849; 0.3342 0.8949 0.1127; 0.4160 0.8950 0.3627; 0.3342 0.8949 0.6127; 0.4160 0.8950 0.8627; 0.6552 0.1213 0.1503; 0.5957 0.1218 0.3985; 0.6552 0.1213 0.6503; 0.5957 0.1218 0.8985; 0.5859 0.3653 0.1275; 0.6613 0.3651 0.3803; 0.5859 0.3653 0.6275; 0.6613 0.3651 0.8803; 0.6552 0.6213 0.1503; 0.5957 0.6218 0.3985; 0.6552 0.6213 0.6503; 0.5957 0.6218 0.8985; 0.5859 0.8653 0.1274; 0.6613 0.8651 0.3803; 0.5859 0.8653 0.6274; 0.6613 0.8651 0.8803; 0.9070 0.1150 0.1648; 0.8428 0.1147 0.4149; 0.9070 0.1150 0.6648; 0.8428 0.1147 0.9149; 0.8396 0.3716 0.1426; 0.9106 0.3713 0.3927; 0.8396 0.3716 0.6426; 0.9106 0.3713 0.8927; 0.9070 0.6150 0.1648; 0.8428 0.6147 0.4149; 0.9070 0.6150 0.6648; 0.8428 0.6147 0.9149; 0.8396 0.8716 0.1426; 0.9106 0.8713 0.3927; 0.8396 0.8716 0.6426; 0.9106 0.8713 0.8927"}}, "notes_on_the_results": {"doubts": ["In r²SCAN the band with the layers changing roles settled on another way than in r²SCAN+rVV10, so its top (22.8 meV per formula unit) isn't counted as this route's barrier.", "In PET-MAD the free path passes through a structure 25 meV per formula unit below both polar states. The barrier that is given counts from the start, and the climb out of that structure is larger."]}, "run_times": ["tighter r²SCAN+rVV10 relaxations of the phases in our DFT code, 6 runs (96 atoms): 43 to 66 s each on 8 vCPUs (AMD EPYC, AMD EPYC 9755).", "one route's r²SCAN+rVV10 relaxations and elastic bands in our DFT code, with starts and steps from PET-MAD, 4 runs (96 atoms): 545 to 661 s each on 8 vCPUs (AMD EPYC 9755).", "a search for paths with PET-MAD, and its r²SCAN+rVV10 saddles in our DFT code, 2 runs (96 atoms): 1,178 to 1,215 s each on 16 vCPUs (AMD EPYC 9755, Intel Xeon 6975P-C).", "r²SCAN+rVV10 single points in our DFT code, with a search for lower electronic states and Bader charges (96 atoms): 1,378 s on 8 vCPUs (AMD EPYC 9755).", "the phases, bands and saddle relaxed again in r²SCAN, in our DFT code, with steps from PET-MAD (96 atoms): 2,678 s on 8 vCPUs (AMD EPYC 9755).", "tighter r²SCAN relaxations of the phases in our DFT code (96 atoms): 337 s on 8 vCPUs (AMD EPYC 9755).", "r²SCAN single points in our DFT code, with a search for lower electronic states (96 atoms): 711 s on 8 vCPUs (AMD EPYC 9755).", "the phases, bands and saddle relaxed again in PBEsol, in our DFT code, with steps from PET-MAD (96 atoms): 1,125 s on 8 vCPUs (AMD EPYC 9755).", "tighter PBEsol relaxations of the phases in our DFT code (96 atoms): 141 s on 8 vCPUs (AMD EPYC 9755).", "PBEsol single points in our DFT code, with a search for lower electronic states (96 atoms): 177 s on 8 vCPUs (AMD EPYC 9755).", "the phases, bands and saddle relaxed again in LDA, in our DFT code, with steps from PET-MAD (96 atoms): 1,357 s on 8 vCPUs (AMD EPYC 9755).", "tighter LDA relaxations of the phases in our DFT code (96 atoms): 134 s on 8 vCPUs (AMD EPYC 9755).", "LDA single points in our DFT code, with a search for lower electronic states (96 atoms): 157 s on 8 vCPUs (AMD EPYC 9755).", "HSE06 single points in our DFT code, with a search for lower electronic states (96 atoms): 55 s on one H100.", "r²SCAN+rVV10 single points in our DFT code, with a search for lower electronic states and Berry phases (96 atoms): 1,578 s on 8 vCPUs (AMD EPYC 9755).", "r²SCAN single points in our DFT code, with a search for lower electronic states and Berry phases (96 atoms): 1,949 s on 8 vCPUs (AMD EPYC 9755).", "PBEsol single points in our DFT code, with a search for lower electronic states and Berry phases (96 atoms): 449 s on 8 vCPUs (AMD EPYC 9755).", "LDA single points in our DFT code, with a search for lower electronic states and Berry phases (96 atoms): 421 s on 8 vCPUs (AMD EPYC 9755)."]}